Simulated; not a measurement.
{"property": "capture of carriers at a defect's level", "host": "zinc-blende CdTe", "formula": "CdTe", "space_group": "F-43m", "defect": "Pb on a site of Cd", "symbol": "Pb_Cd", "level": "(+1/0)", "series": ["Capture at the levels of Pb_Cd in zinc-blende CdTe", "Capture at the (+1/0) level of Pb_Cd in zinc-blende CdTe, alone and with a neighbouring defect", "Capture at the (+1/0) level of defects on a site of Cd in zinc-blende CdTe", "Capture at the (+1/0) level of Pb on a cation's site, in several hosts"], "method": "Every value is calculated by DFT, and not measured, in our plane-wave PAW DFT code. Each is under its method's name: the screened hybrid HSE06; DD-r²SCAN, which is r²SCAN with a share of 1/ε∞ = 0.133 of unscreened exact exchange; the middle-range hybrid HISS; or plain r²SCAN, whose gap is too narrow. The cell has 216 sites, on r²SCAN's lattice, with one mean-value k-point and smooth cutoffs centred on 330 eV (HSE06 and HISS) and 540 eV (DD-r²SCAN and r²SCAN). The defect's runs and the band edges take large frozen cores for Cd and Te. Each charge's start came from a search of many sites, shapes and spins in r²SCAN and HSE06. HSE06 relaxed those starts. To find two states that a downhill path joins, one charge's structure is then given the other charge and relaxed. Each method relaxed both states at those spins, and followed each along the line through the minima, with closed shells kept unpolarised. Lower electronic states were searched for at both minima's structures, and not at the other points. The points take a looser SCF tolerance than the default, which moved a test's energy by under 0.2 meV. Where the carrier leaves its orbital on the defect, the difference of the two curves is extended as a straight line. Levels have Kumagai and Oba's correction (Phys. Rev. B 89, 195205), and count from that method's own band edges. The ions beyond the cell are added, as a second vibration that a point charge displaces, to the relaxation energies, Huang–Rhys factors, light, barriers and cross-sections. Cross-sections follow Alkauskas, Yan and Van de Walle (Phys. Rev. B 90, 075202), on each method's anharmonic curves. All take HSE06's electron–phonon coupling with the bands within 26 meV of the edge, uncorrected for the cell's charge, and a point charge's Sommerfeld factor at HSE06's harmonic mean mass. That analysis is by our own code. There is no spin–orbit coupling, dispersion term, vibrational entropy or narrowing of the gap by vibrations.", "lab_check": {"result": "This kind missed most of the marks that were set before it was compared with measurements. Only its levels passed. The figures are HSE06's, mostly for Si, Ge and GaN, and no gate oxide or silicon nitride was checked.", "levels": "Passed in HSE06 and DD-r²SCAN, and missed in the other two. 55 of 57 were found, and missed by 0.13 eV on average (10% of the gap), and by up to 0.67. DD-r²SCAN's missed by 0.13, HISS's by 0.18 and r²SCAN's by 0.28. Differences within a host missed by 0.14 eV, which is 90% of their mean size, though those over 0.2 eV had the right sign in 93% of pairs. The only three in oxides (Ga₂O₃ and ZnO) were all about 0.4 eV too shallow (34 to 71% of their depth). HSE06's gaps of GaN and AlN are 8% too narrow, and the other hybrids' 5 to 16% too wide. Oxides' gaps may be further off.", "relaxation_energies": "Missed. 20 were too large by 0.17 eV on average (53% of the measured mean), as an offset and not a factor, and the other hybrids' were larger still. In GaN about 0.07 eV of that comes from how the measured ones are defined. Changes within a host were good to 28%, and those over 0.1 eV had the right sign in 96% of pairs. Ten phonon energies were 37% too low, largely as they leave out the ions beyond the cell.", "light": "Missed. All 16 energies were too low, by 0.45 eV on average (17%; DD-r²SCAN's missed by 12% and HISS's by 11%) and by up to 1.3 in ZnO, though changes over 0.2 eV within a host all had the right sign. Ten widths in GaN were within 11% on average, but their order was unreliable.", "cross_sections": "Missed badly. 30 of 44 got a value. The 16 that release under three times their relaxation energy were off by a median factor of 10, and by up to 10⁵. The other 14 were off by a median factor of about 6,000, and by up to 10¹⁰ or more, nearly all too low, as were all 7 at attractive centres.", "barriers": "Missed. The cross-sections' own had a value for only 11, which missed by 0.02 eV on average, or as much as their size. Of the 16 classical barriers on the curves, 8 were under 0.1 eV, and the rest were 0.12 to 2.3 eV. So a high barrier or a small cross-section here doesn't show that the real capture is slow."}, "known_error": "A random sample, of 69 levels of 25 defects, was repeated in HSE06 in a cell about twice as large, at one k-point. In gaps over 2 eV the levels moved by 0.3% of the gap on average, the relaxation energies by 1.5% of their mean and the barriers by 5% of theirs. In narrower gaps those were 1.3%, 7% and 27%, the last mostly in a few cases. Cross-sections typically moved under twofold, but at worst by over 10⁵ (in Ge). By the later, fuller set of those repeats, about one in nine distances between the minima, and one in seven Huang–Rhys factors, moved by 10% or more. Searching 26 crossings in all coordinates changed their barriers by about 20% of their mean, and lowered 5 by over 0.1 eV. In a small cell, VASP's HSE06 repeated 172 sums of the two relaxation energies to 0.3% of their mean in the wider gaps, and to 0.5% in the narrower. In one more it ended in another electronic state, and was 55% higher. A barrier that rests on an extended curve is rough. Searching 47 defects again, with three times the random moves, found a state that was over 0.1 eV lower at 5 of their 154 stable charges (3%), all in oxides.", "definitions": "Q is the mass-weighted distance along the straight line from the higher charge's minimum (x = 0) to the lower's (x = 1). A charge's relaxation energy is its energy at the other's structure above its own minimum. Its phonon energy is from the cell's curvature along Q about that minimum, and its Huang–Rhys factor counts the phonons in its relaxation. A barrier on the curves is the least classical energy at which the two states meet, with the carrier at its band's edge. Tunnelling or a crossing off the line can make a real activation energy far lower, and a repulsive centre's field adds to it. Marcus's is (released − λ)²/4λ, for the mean relaxation energy λ, where the two are within twofold. A capture is inverted if it releases more than the final charge's relaxation energy. Light's energies are vertical ones, between the level and that band's edge. They're given where they lie in the gap and both charges keep the carrier on the defect, and don't show that it glows. A width is at half height, for a Gaussian. It takes one vibration along the line for all those in the cell, and so is narrower than they would give wherever soft and stiff ones both take part. A cross-section is for direct capture by many phonons alone, into one final structure, and is the coefficient over √(3kT/m), with the density-of-states mass. It leaves out capture through excited or hydrogen-like states, other vibrations, Auger capture and light, so a real one can be far larger. The carrier is taken to be in its band, though many oxides trap holes by themselves. A host's atom between the sites, with an empty site beside it, has sometimes just swung aside by about 1 Å, with its bonds whole. A small v is a vacancy.", "band_gap_eV": {"HSE06": 1.51, "DD-r²SCAN": 1.8, "HISS": 1.85, "r²SCAN": 1.17}, "level_above_valence_band_eV": {"HSE06": 0.45, "DD-r²SCAN": 0.56, "HISS": 0.58, "r²SCAN": 0.26}, "distance_between_the_minima_u½Å": {"HSE06": 3.14, "DD-r²SCAN": 3.15, "HISS": 3.21, "r²SCAN": 2.97}, "longest_move_of_an_atom_Å": {"HSE06": 0.1, "DD-r²SCAN": 0.1, "HISS": 0.11, "r²SCAN": 0.09}, "part_of_each_relaxation_energy_from_ions_beyond_the_cell_eV": 0.04, "states": [{"charge": 1, "net_spin_μB": 1, "structure_in_HSE06": "One Pb lies on a 4-fold site of Cd, with 4 Te at 3.00 Å.", "relaxation_energy_eV": {"HSE06": 0.2, "DD-r²SCAN": 0.2, "HISS": 0.22, "r²SCAN": 0.17}, "phonon_energy_meV": {"HSE06": 12, "DD-r²SCAN": 12, "HISS": 12, "r²SCAN": 11}, "Huang_Rhys_factor": {"HSE06": 16.0, "DD-r²SCAN": 16.0, "HISS": 17.0, "r²SCAN": 14.0}}, {"charge": 0, "net_spin_μB": 0, "structure_in_HSE06": "One Pb lies on a 4-fold site of Cd, with 4 Te at 3.09 to 3.10 Å.", "relaxation_energy_eV": {"HSE06": 0.22, "DD-r²SCAN": 0.23, "HISS": 0.25, "r²SCAN": 0.19}, "phonon_energy_meV": {"HSE06": 12, "DD-r²SCAN": 12, "HISS": 13, "r²SCAN": 12}, "Huang_Rhys_factor": {"HSE06": 17.0, "DD-r²SCAN": 17.0, "HISS": 18.0, "r²SCAN": 15.0}}], "electron_capture": {"reaction": "Pb_Cd(+1) + e⁻ → Pb_Cd(0)", "centre": "attractive", "energy_released_eV": {"HSE06": 1.06, "DD-r²SCAN": 1.24, "HISS": 1.27, "r²SCAN": 0.92}, "barrier_rests_on_an_extended_curve_in": "DD-r²SCAN and HISS", "barrier_on_the_curves_eV": {"HSE06": 0.66, "DD-r²SCAN": 0.93, "HISS": 0.85, "r²SCAN": 0.57}, "Marcus's_barrier_eV": {"HSE06": 0.84, "DD-r²SCAN": 1.21, "HISS": 1.11, "r²SCAN": 0.74}, "emitted_light_eV": {"HSE06": 0.84, "DD-r²SCAN": 1.01, "HISS": 1.02, "r²SCAN": 0.72}, "its_width_at_0_K_eV": {"HSE06": 0.13, "DD-r²SCAN": 0.14, "HISS": 0.15, "r²SCAN": 0.12}, "absorbed_light_that_frees_the_carrier_eV": {"HSE06": 1.26, "DD-r²SCAN": 1.45, "HISS": 1.49, "r²SCAN": 1.09}, "doubts_on_the_cross_section": "In HSE06 the capture releases over three times its relaxation energy, where one vibration gives far too little, and other routes usually take over. An attractive centre often captures much faster through its hydrogen-like states.", "direct_multiphonon_cross_section_at_300_K_cm²": {"HSE06": 1.2e-22, "DD-r²SCAN": "under 1e-24", "HISS": "under 1e-24", "r²SCAN": 2.4e-21}, "in_HSE06": {"coupling_eV_per_u½Å": 0.018, "coupling_taken_at": "Pb_Cd(0)", "Sommerfeld_factor_at_300_K": 4.8, "coefficient_at_300_K_cm³_per_s": 4.6e-15, "cross_section_cm²": {"150 K": "under 1e-24", "450 K": 4.6e-20}, "its_activation_energy_near_300_K_eV": 0.42}}, "hole_capture": {"reaction": "Pb_Cd(0) + h⁺ → Pb_Cd(+1)", "centre": "neutral", "energy_released_eV": {"HSE06": 0.45, "DD-r²SCAN": 0.56, "HISS": 0.58, "r²SCAN": 0.26}, "barrier_rests_on_an_extended_curve_in": "r²SCAN", "barrier_on_the_curves_eV": {"HSE06": 0.1, "DD-r²SCAN": 0.2, "HISS": 0.18, "r²SCAN": 0.01}, "Marcus's_barrier_eV": {"HSE06": 0.07, "DD-r²SCAN": 0.13, "HISS": 0.12, "r²SCAN": 0.01}, "emitted_light_eV": {"HSE06": 0.25, "DD-r²SCAN": 0.35, "HISS": 0.36, "r²SCAN": 0.08}, "its_width_at_0_K_eV": {"HSE06": 0.12, "DD-r²SCAN": 0.12, "HISS": 0.13}, "absorbed_light_that_frees_the_carrier_eV": {"HSE06": 0.68, "DD-r²SCAN": 0.79, "HISS": 0.83, "r²SCAN": 0.45}, "doubts_on_the_cross_section": "The coupling along the line is very weak, as it is where symmetry forbids it, so other vibrations, or a band just past the edge, may carry the capture. With the coupling at Pb_Cd(0) instead, HSE06 gives 3.9e-21 cm².", "direct_multiphonon_cross_section_at_300_K_cm²": {"HSE06": 5.1e-19, "DD-r²SCAN": 2.6e-20, "HISS": 4e-20, "r²SCAN": 6.4e-18}, "its_range_among_the_hybrids_in_decades": 1.3, "in_HSE06": {"coupling_eV_per_u½Å": 0.0002, "coupling_taken_at": "Pb_Cd(+1)", "Sommerfeld_factor_at_300_K": 1.0, "coefficient_at_300_K_cm³_per_s": 6.6e-12, "cross_section_cm²": {"150 K": 7.2e-20, "450 K": 1.1e-18}, "its_activation_energy_near_300_K_eV": 0.06}}, "agreement_between_methods": {"the_level_lies": {"in the gap's lower half": "HSE06, DD-r²SCAN, HISS and r²SCAN"}, "the_lower_barrier_on_the_curves_is": {"the hole's": "HSE06, DD-r²SCAN, HISS and r²SCAN"}, "the_electron's_capture_is": {"inverted": "HSE06, DD-r²SCAN, HISS and r²SCAN"}, "the_hole's_capture_is": {"inverted": "HSE06, DD-r²SCAN, HISS and r²SCAN"}, "range_of_λ_among_the_hybrids_as_percent_of_its_mean": 12}, "atoms_in_HSE06": {"orbital_that_takes_the_carrier": "By Löwdin's projections at x = 0.5 and one k-point, which can make like atoms differ, it has 17% on Te2 (mostly p), 17% on Te3 (mostly p), 17% on Te1 (mostly p), 17% on Te4 (mostly p) and 14% on Pb1 (mostly s), and 4% on the half of the atoms that is furthest from the defect.", "bonds_and_near_distances_that_change_most_Å_from_+1_to_0": ["Te2–Pb1 3.003 → 3.098", "Te1–Pb1 3.003 → 3.096", "Te3–Pb1 3.003 → 3.097", "Te4–Pb1 3.004 → 3.093", "Cd1–Te2 2.878 → 2.826", "Cd2–Te2 2.878 → 2.826"], "columns": "atom | place at x = 0, in Å from the defect's middle | move to x = 1, in Å | moments at x = 0 and 1, in μB | Bader charges likewise", "nearest_atoms": ["Pb1 | 0.00 0.00 0.00 | 0.01 -0.01 0.01 | 0.07 0.00 | 0.72 0.77", "Te1 | 1.74 -1.74 -1.73 | 0.05 -0.05 -0.06 | 0.18 0.00 | -0.57 -0.66", "Te2 | -1.73 -1.74 1.74 | -0.07 -0.06 0.06 | 0.18 0.00 | -0.57 -0.66", "Te3 | 1.74 1.73 1.74 | 0.05 0.06 0.05 | 0.18 0.00 | -0.57 -0.66", "Te4 | -1.73 1.73 -1.74 | -0.04 0.04 -0.04 | 0.18 0.00 | -0.57 -0.66", "Cd1 | -3.33 0.04 3.34 | 0.00 -0.04 0.00 | 0.00 0.00 | 0.62 0.62", "Cd2 | -3.33 -3.34 -0.04 | 0.00 0.00 0.04 | 0.01 0.00 | 0.62 0.62"]}, "curves_in_HSE06": {"columns": "x | Q in u½Å | the cell's energy in eV above its own minimum, of Pb_Cd(+1) | of Pb_Cd(0). Brackets mark a point that the curve leaves out, as one charge's electrons are changing their state there or before it, and a dash one that wasn't obtained.", "points": ["-3.69 | -11.59 | 2.591 | (3.929)", "-2.76 | -8.69 | 1.415 | (2.646)", "-1.86 | -5.84 | 0.615 | 1.538", "-0.93 | -2.91 | 0.147 | 0.690", "0.00 | 0.00 | 0.000 | 0.182", "0.25 | 0.79 | 0.010 | 0.102", "0.50 | 1.57 | 0.041 | 0.045", "0.75 | 2.36 | 0.091 | 0.011", "1.00 | 3.14 | 0.160 | 0.000", "1.87 | 5.89 | 0.548 | 0.137", "2.84 | 8.92 | (1.173) | 0.594", "3.84 | 12.07 | – | 1.394", "4.91 | 15.42 | – | 2.594"]}, "host_crystal": {"primitive_cell_Å": ["3.2787 -3.2787 0.0000", "-3.2787 0.0000 -3.2787", "3.2787 3.2787 0.0000"], "supercell_matrix": [[-3, -6, -3], [-3, 0, 3], [-3, 0, -3]], "nearest_image_Å": 19.7, "means_over_directions_in_r²SCAN": {"optical_permittivity": 7.52, "static_permittivity": 10.7, "mean_longitudinal_optical_phonon_meV": 20}, "masses_of_one_band_and_valley_in_HSE06": {"electron": {"density_of_states": 0.097, "harmonic_mean": 0.097}, "hole": {"density_of_states": 0.79, "harmonic_mean": 0.22}}}, "run_times": ["HSE06 relaxation and search for lower electronic states in our DFT code, 3 runs (216 atoms): 33 to 47 s each on one H100.", "HSE06 in our DFT code: both charges' relaxations, the points of both curves, and the searches for lower electronic states (216 atoms): 335 s on one H100.", "HSE06 relaxation of the perfect supercell, and band edges in the primitive cell, in our DFT code (216 atoms): 21 s on one H100.", "HSE06 electron–phonon couplings with the band edges in our DFT code (216 atoms): 317 s on one H100.", "DD-r²SCAN in our DFT code: both charges' relaxations, the points of both curves, and the searches for lower electronic states (216 atoms): 970 s on one H100.", "DD-r²SCAN relaxation of the perfect supercell, and band edges in the primitive cell, in our DFT code (216 atoms): 25 s on one H100.", "HISS in our DFT code: both charges' relaxations, the points of both curves, and the searches for lower electronic states (216 atoms): 453 s on one H100.", "HISS relaxation of the perfect supercell, and band edges in the primitive cell, in our DFT code (216 atoms): 27 s on one H100.", "r²SCAN in our DFT code: both charges' relaxations, the points of both curves, and the searches for lower electronic states (216 atoms): 5,320 s on 32 vCPUs (AMD EPYC 9755).", "r²SCAN relaxation of the perfect supercell, and band edges in the primitive cell, in our DFT code (216 atoms): 107 s on 32 vCPUs (Intel Xeon)."]}